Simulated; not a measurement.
{"formula": "Rb2AmTe3O12", "space_group": "R-3m", "property": "electric field gradients and quadrupole couplings", "method": {"name": "r²SCAN", "program": "dft", "known_error": "In our tests on 74 crystals, none a known magnet or with a U, 83 quadrupole couplings lay typically 10% from the measured ones, but small ones can be far off, and in four salts with nearly degenerate d orbitals Fe's Mössbauer splittings were mostly 1.6 to 3 times too large."}, "notes": ["The gradients are for atoms at rest. Vzz is the tensor's principal value of largest size. A coupling is the size of eQVzz/h, for the isotope's tabulated quadrupole moment Q (Stone, IAEA, INDC(NDS)-0833, 2021). A site's number counts its element's sites in the structure's order.", "Spin–orbit coupling is left out, which can move the gradients at and beside Am and Te. In our tests it moved some heavy elements' by next to nothing, and Bi's in Bi₂Se₃ by over half.", "The gradients are those of the magnetic state, whose order, uneven filling of the orbitals or slight distortion can give a site a gradient or an asymmetry that the structure's symmetry forbids. Where it makes a site's atoms differ, the largest is given. An NQR line leaves out the hyperfine field of that order, which would split it.", "The remaining notes are on the crystal's structure and ground state.", "Nearly all the compounds of Am from which the hull is built are copies of like elements' compounds, so a missing competing phase is likelier than usual.", "A partly filled 5f shell has several states in r²SCAN, and a calculation can end in one that is up to 0.1 eV per atom above the lowest, with another gap and another ranking of the magnetic orders. In our tests against measurement, r²SCAN bound trivalent americium too weakly, by about 0.8 eV for each Am atom, and tetravalent by 0.4. So it can make americium divalent where it really isn't.", "r²SCAN puts the filled 5f levels of americium too high and the empty ones too low, so the real gap may be much wider than r²SCAN's, as it was by 1.5 to 2 eV in our tests of three dioxides.", "With spin–orbit coupling a gap in r²SCAN is usually too narrow, so it needn't be nearer the real one than the gap without.", "r²SCAN can choose the wrong magnetic order, or give one to a crystal that really has none."], "caution": "The crystal's structure or ground state is in some doubt; see the notes after the results.", "values": {"sites": {"Rb": {"Vzz_1e21_V_per_m2": -0.63, "asymmetry": 0.0, "Vzz_axis": "along c", "isotope": "87Rb", "quadrupole_coupling_size_MHz": 2.02, "highest_NQR_line_MHz": 1.01}, "Am": {"Vzz_1e21_V_per_m2": null}, "Te": {"Vzz_1e21_V_per_m2": -18.3, "asymmetry": 0.27}, "O1": {"Vzz_1e21_V_per_m2": 14.2, "asymmetry": 0.58, "isotope": "17O", "quadrupole_coupling_size_MHz": 8.79, "highest_NQR_line_MHz": 2.49}, "O2": {"Vzz_1e21_V_per_m2": 12.5, "asymmetry": 0.26, "isotope": "17O", "quadrupole_coupling_size_MHz": 7.74, "highest_NQR_line_MHz": 2.29}}}, "structure": {"cell": {"a": 7.255, "c": 19.089}, "sites": [["Rb", "6c", 0, 0, 0.3846], ["Am", "3a", 0, 0, 0], ["Te", "9d", 0.5, 0, 0.5], ["O", "18h", 0.1318, 0.8682, 0.1848], ["O", "18h", 0.1378, 0.8622, 0.93]], "relaxed_in": "r²SCAN", "starting_structure": "a guess, made by putting other elements into another crystal's structure, with its cell estimated from like compounds, by learned potentials and a fit to DFT's volumes"}, "ground_state": {"method": "r²SCAN", "program": "dft", "energy_above_hull_meV_per_atom": 0, "magnetic_order": "antiferromagnetic"}, "notes_on_the_results": {"notes": ["In 10²¹ V/m², Vzz comes out as −37.4 (asymmetry 0.00) at Am. That isn't given as a value, since the f shell may be partly filled, and this calculation can't be relied on for which of its orbitals are filled.", "The remaining notes are on the crystal's structure and ground state.", "The ground state's moments on americium are the spins alone, without the orbital moments that spin–orbit coupling brings. The real moments on americium, and their order, may be quite different, or they may vanish.", "The ground state's band edges weren't searched for again with spin–orbit coupling, so its gap with that may be too wide."]}, "run_times": {"this_property": ["r²SCAN single point with electric field gradients (36 atoms, 100 k-points, spin-polarised): 30 s on 16 vCPUs (AMD EPYC)."]}}